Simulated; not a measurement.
{"formula": "In2Rh3O8", "space_group": "C2/m", "property": "magnetocrystalline anisotropy and orbital moments", "method": {"name": "r²SCAN with spin–orbit coupling, by second variation with a local stand-in for r²SCAN's exchange–correlation kernel in the spins' response", "program": "dft", "known_error": "On 20 ferromagnetic metals in our tests, given their measured structures and orders, it had the measured easy direction for 15 and the anisotropy constant within a factor of two for 10, but another order can reverse its sign."}, "notes": ["These values belong to the calculated collinear order, which may well not be the real one, and another order would have others.", "The finest k-mesh has 2,304 points, with 93 empty bands and a smearing of 0.1 eV.", "An element's sites are numbered as they come in the structure.", "The remaining notes are on the crystal's structure and ground state.", "Without a U, r²SCAN can turn an insulating oxide or halide with moments into a metal.", "r²SCAN can give a metal moments that are too large, or that the real one lacks, and can choose the wrong order."], "values": {"anisotropy_constant_MJ_per_m3": null}, "structure": {"cell": {"a": 10.692, "b": 6.047, "c": 5.06, "beta": 109.23}, "sites": [["In", "4i", 0.2795, 0, 0.8452], ["Rh", "2a", 0, 0, 0], ["Rh", "4h", 0, 0.2538, 0.5], ["O", "4i", 0.1065, 0, 0.4183], ["O", "4i", 0.3935, 0, 0.575], ["O", "8j", 0.1199, 0.2233, 0.9001]], "relaxed_in": "r²SCAN", "starting_structure": "a calculated one from the Alexandria database"}, "ground_state": {"method": "r²SCAN", "program": "dft", "energy_above_hull_meV_per_atom": 50, "magnetic_order": "ferromagnetic"}, "notes_on_the_results": {"notes": ["None of the figures below is given as a value, since it is an oxide or a halide that comes out as a metal, which is often false and then spoils the anisotropy.", "Spin–orbit coupling is added to the collinear state by second variation. In r²SCAN the spin moments within atomic spheres are Rh1 0.08, Rh2 0.23, O2 0.11 μB. The net spin moment gives μ₀M = 0.08 T.", "The easiest direction comes out as [0.58 0 1]. Spins along [−0.32 0 1] cost 0.46 meV per magnetic atom more, and along b, the hardest, 0.61. The barrier between the first two is K = 0.95 MJ/m³, to within about 0.14 from the k-points and their smearing.", "Orbital moments within atomic spheres, in second variation, with the spins along [0.58 0 1] and then along [−0.32 0 1], and positive where parallel to the atom's spin: Rh1 0.021 and 0.004; Rh2 0.051 and 0.027; O1 0.002 and 0.002; O2 0.002 and 0.008; O3 0.002 and 0.001 μB."]}, "run_times": {"this_property": ["r²SCAN single point with force-theorem magnetic anisotropy, 2 runs (13 atoms, 288 k-points, spin-polarised): 49 s and 2.6 min (2,304-point k-mesh for the non-self-consistent bands) on 16 vCPUs (AMD EPYC).", "pymatgen, Ewald sums of magnetic dipoles: 1 s on 4 vCPUs (Intel Xeon).", "Together these used 55 vCPU-minutes."]}}